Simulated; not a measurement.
{"formula": "ZrTaCr4", "space_group": "F-43m", "property": "optical response and colour of a metal", "method": {"name": "r²SCAN", "program": "dft", "known_error": "In our tests on 21 metals, its reflectance near 633 nm missed the measured one by 4 percentage points in the median, but by 19 to 28 in copper, TiN and AuAl₂, and in an earlier test by 38 in VN."}, "notes": ["The spectrum is that of independent particles, without local fields or spin–orbit coupling. The free electrons' damping isn't calculated, but taken as 0.1 eV. The transitions between bands are smeared by 0.1 eV, and their lifetimes, which would smooth peaks and dips, are left out.", "A reflectance is a flat surface's at normal incidence, and the colour is that of its mirror reflection in daylight. They and ε are means over polarisations. The film is free-standing and has that mean ε, and the sunlight is AM1.5G. The sphere is far smaller than the wavelength, and a value for a range is a mean over photon energy.", "The lowest plasmon is taken as the first energy at which ε₁ rises through zero with an ε₂ under 2, or under 5 if that zero is sharp. The strongest peak of energy loss can lie far higher. Over 8 eV ε₁ often grazes zero, so the plasmon can be many eV wide, and another zero could have counted. Its energy hasn't been tested against measurement.", "The remaining notes are on the crystal's structure and ground state.", "r²SCAN puts the magnetic metals Cr, Fe and Co too low in energy beside many of their compounds, so one that has been made can seem unstable, most of all where that element is among its competing phases."], "structure": {"cell": {"a": 6.998}, "sites": [["Zr", "4a", 0, 0, 0], ["Ta", "4c", 0.25, 0.25, 0.25], ["Cr", "16e", 0.6247, 0.6247, 0.6247]], "relaxed_in": "r²SCAN", "starting_structure": "a calculated one from the Alexandria database"}, "values": {"unscreened_plasma_energy_of_free_electrons_eV": 4.43, "lowest_plasmon_eV": 10.51, "interband_onset_eV": null, "reflectance_percent": {"450 nm": 63, "550 nm": 67, "633 nm": 66, "650 nm": 66}, "permittivity_at_633_nm": {"ε1": 3.7, "ε2": 48}, "interband_ε2": {"0.5 eV": 16, "0.75 eV": 25, "1 eV": 31, "1.25 eV": 35, "1.5 eV": 44, "2 eV": 47, "3 eV": 21, "5 eV": 9.2}, "colour_CIELAB": {"L*": 85, "a*": -3, "b*": 3, "C*": 4}, "sunlight_absorbed_by_an_opaque_piece_percent": 38, "daylight_through_a_10_nm_film_percent": 9, "absorption_of_a_small_sphere_in_water_um2_per_um3": {"400 to 700 nm": 8.7, "700 to 1350 nm": 2.2}, "mean_interband_ε2_from_800_to_2500_nm": 31}, "ground_state": {"method": "r²SCAN", "program": "dft", "energy_above_hull_meV_per_atom": 122, "magnetic_order": "none"}, "notes_on_the_results": {"notes": ["The mean ε₁ first rises through zero at 0.60 eV, but with an ε₂ of 29 that is too damped to count as a plasmon. The lowest zero that is sharp, or has little loss, is the plasmon at 10.51 eV.", "Up to 8 eV, the mean ε₂ of the transitions between bands has a local peak of 54 at 1.8 eV. It is already over 1 at 0.3 eV, the lowest energy that is looked at, so no onset is given. A clear window, in which it stays under 1 just above the plasmon, is looked for only where the plasmon lies under 5 eV.", "The absorption of a small sphere of it in water has no strong, clear peak between 0.5 and 5 eV, but rises to 56 μm² per μm³ by 5 eV. The sphere's plasmon needs ε₁ near −3.5 and a small ε₂."]}, "run_times": {"this_property": ["r²SCAN single point with independent-particle optics (6 atoms, 9×9×9 k-mesh, 99 bands, k·p interpolation between the k-points): 29 s on 4 vCPUs (AMD EPYC)."]}}